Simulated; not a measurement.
{"formula": "Ag2F5", "space_group": "P-1", "property": "band gap", "method": {"name": "HSE06, without phonons or spin–orbit coupling", "program": "dft", "known_error": "We have no test on such magnets, and in our tests on 44 magnetic insulators of 3d metals HSE06 missed the measured gap by 0.7 eV on average."}, "notes": ["The least direct gap is taken within one spin.", "Coordinates of k are in the reciprocal axes of the conventional cell.", "The remaining notes are on the crystal's structure and ground state.", "r²SCAN can choose the wrong magnetic order, or give one to a crystal that really has none."], "caution": "The crystal's structure or ground state is in some doubt; see the notes after the results.", "structure": {"cell": {"a": 4.923, "b": 7.373, "c": 11.178, "alpha": 88.72, "beta": 90.75, "gamma": 105.72}, "sites": [["Ag", "1a", 0, 0, 0], ["Ag", "1b", 0, 0, 0.5], ["Ag", "1c", 0, 0.5, 0], ["Ag", "1g", 0, 0.5, 0.5], ["Ag", "2i", 0.455, 0.2876, 0.2672], ["Ag", "2i", 0.4561, 0.7786, 0.2517], ["F", "2i", 0.0151, 0.6594, 0.6355], ["F", "2i", 0.069, 0.7766, 0.9234], ["F", "2i", 0.1164, 0.6256, 0.1599], ["F", "2i", 0.1639, 0.7304, 0.4079], ["F", "2i", 0.2103, 0.0551, 0.6595], ["F", "2i", 0.3092, 0.1677, 0.9133], ["F", "2i", 0.3439, 0.0497, 0.1845], ["F", "2i", 0.3878, 0.1457, 0.4191], ["F", "2i", 0.4414, 0.4749, 0.6483], ["F", "2i", 0.47, 0.5724, 0.8803]], "relaxed_in": "r²SCAN", "starting_structure": "a measured one from the Crystallography Open Database"}, "values": {"band_gap_eV": 1.83, "gap_type": "indirect", "valence_top_at": "Γ", "conduction_bottom_at": "zone-boundary point k = (−0.5, 0.5, 0.5)", "least_direct_gap_eV": 1.89, "least_direct_gap_at": "zone-boundary point k = (−0.5, 0.5, 0.5)", "sizes_of_the_largest_moments_within_atomic_spheres_μB": {"Ag": 0.58}}, "ground_state": {"method": "r²SCAN", "program": "dft", "energy_above_hull_meV_per_atom": 0, "band_gap_eV": 0.43, "magnetic_order": "ferrimagnetic"}, "notes_on_the_results": {"notes": ["Both edges belong to the spin of the positive moments.", "The remaining notes are on the crystal's structure and ground state.", "Its opposed Ag moments are equal, as in an antiferromagnet, and it counts as ferrimagnetic only because no symmetry relates their sites.", "Against the structure on which the magnetic orders were first compared, the lowest one's relaxation strains the crystal by up to 1.1% and shifts atoms by up to 0.15 Å."]}, "run_times": {"this_property": ["HSE06 single point with band energies (28 atoms, 24 k-points, bands at 4 k-points, spin-polarised): 2.1 min on 16 vCPUs (AMD EPYC)."]}}